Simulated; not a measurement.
{"formula": "AsP", "space_group": "C2/m", "property": "point defect", "of": {"defect": "As vacancy"}, "method": {"name": "HSE06 supercell at one k-point, with the atoms held where r²SCAN+rVV10 left them after a search in PBEsol, and corrected for its size", "program": "VASP 6.6.1, with our DFT code for the band gap and the permittivities, and pydefect 0.10.1 for the correction", "known_error": "This sort of defect wasn't checked systematically, but donors' levels deeper than 0.1 eV were 0.3 eV from measured ones on average, and anion vacancies' 0.5 eV; those tests had no host whose gap r²SCAN closes."}, "notes": ["Charges from +1 to −3 were calculated, in a supercell of 48 atoms whose images lie 11.0 Å apart. There, at one mean-value k-point, away from Γ, VASP relaxed 24 defect structures with PBEsol, and then, with r²SCAN+rVV10, the best at each charge that the defect held. A relaxation stops, often at its first step in the second functional, once it is predicted to gain under 4 meV more in the first or 8 meV in the second, and that gain is counted. One that runs out of steps may have up to 50 meV left. The size correction (after Kumagai and Oba) uses a static permittivity of 5.8 to 10.9 by axis, from our DFT code's perturbation theory with r²SCAN. That functional gives this crystal next to no gap, so the permittivity is a rough one, from a coarse k-mesh that avoids the points of high symmetry, and with the response to a field in HSE06.", "VASP then ran HSE06 on one of the defect's structures and on the perfect cell, with the atoms held. Those are the states that were stable in r²SCAN or might become so, and the hybrid hasn't tested any other charge. The valence-band top is the perfect cell's highest level, moved by r²SCAN's step from its k-point to the true top, and the gap of 0.3 eV is HSE06's by our DFT code.", "At the higher charges, the vacancy's holes can bond the anions around it in many ways. So further starting structures brought those anions together, or moved one towards the empty site. The most promising new structures, if any, were also relaxed in r²SCAN+rVV10, and count where it finds them clearly lower. A still lower one isn't ruled out.", "A shallow level's depth isn't the hybrid's own, since the model takes its mass and permittivity from the study in r²SCAN."], "caution": "Some of these results are doubtful; see the notes after them.", "values": {"host_band_gap_eV": 0.27, "stable_charges": [0, -1], "transition_levels": [{"charges": "0/-1", "above_valence_band_eV": 0.07, "below_conduction_band_eV": 0.2, "kind": "shallow acceptor"}]}, "structure": {"cell": {"a": 10.958, "b": 3.417, "c": 5.94, "beta": 122.3}, "sites": [["As", "4i", 0.1722, 0, 0.338], ["P", "4i", 0.3127, 0, 0.143]], "relaxed_in": "r²SCAN+rVV10", "starting_structure": "a calculated one from the Alexandria database"}, "ground_state": {"method": "r²SCAN+rVV10", "program": "our DFT code", "energy_above_hull_meV_per_atom": 56, "magnetic_order": "none"}, "notes_on_the_results": {"notes": ["As the Fermi level rises through the gap, the defect's charge goes from 0 to −1. (0/−1) is shallow: no deeper state of its hole was found, and a hydrogen-like model with a calculated band mass of 0.39 free-electron masses binds it by roughly 0.069 eV. No positive state was found to be stable in the gap.", "Counting from the valence-band top, the study from r²SCAN+rVV10's energies, in the same gap, has (0/−1) shallow, about 0.069 eV from the valence-band top by a hydrogen-like model.", "At a charge of −1, its nearest P (at first 2.37 Å away) moves about 0.4 Å outwards, and its 2 nearest As (at first 2.45 Å away) move about 0.25 Å inwards, and two As have formed a bond of 2.61 Å.", "With so narrow a gap in r²SCAN the bands are far from parabolic, so the band mass is rough, and so is a shallow level's depth.", "In r²SCAN+rVV10 the crystal's bands meet or nearly do, so its step to the valence-band top is rough.", "The remaining notes are on the crystal's structure and ground state.", "Another structure of this formula, one from the Materials Project in space group C2/m too but with its atoms arranged differently, lies 31 meV per atom below the crystal.", "The ground state's bands, in r²SCAN+rVV10, touch or overlap only slightly, and that functional can close a real gap."]}, "run_times": {"this_property": ["Our DFT code, r²SCAN single point, 2 runs (4 atoms): 4 s (108 k-points) and 8 s (384 k-points) on 4 vCPUs (AMD EPYC).", "Our DFT code, r²SCAN single point (4 atoms, 2,304 k-points): 10 s on 16 vCPUs (AMD EPYC).", "Our DFT code, r²SCAN single point with band energies, 2 runs (4 atoms, 560 k-points): 8 s (bands at 614 k-points) and 15 s (bands at 2,242 k-points) on 16 vCPUs (AMD EPYC).", "Our DFT code, r²SCAN single point with band energies, 3 runs (4 atoms): from 7 s (225 k-points, bands at 4 k-points) to 11 s (560 k-points, bands at 30 k-points) on 4 vCPUs, summing to 27 s.", "Our DFT code, HSE06 single point with band energies, 4 runs (4 atoms, 189 k-points): from 63 s (bands at 5 k-points) to 99 s (bands at 11 k-points) on 16 vCPUs (Intel Xeon), summing to 5.5 min.", "Our DFT code, r²SCAN DFPT permittivity and Born charges with their ground state (4 atoms, 108 k-points): 3.5 min on 4 vCPUs (Intel Xeon).", "Our DFT code, HSE06 DFPT permittivity and Born charges with their ground state (4 atoms, 108 k-points): 27 min on 16 vCPUs (Intel Xeon).", "Our DFT code, r²SCAN DFPT Γ-point phonons with their ground state (4 atoms, 108 k-points): 15 s on 16 vCPUs (Intel Xeon).", "pydefect, finite-size charge corrections, 28 runs: 2 to 5 s each on 4 vCPUs (AMD EPYC), summing to 85 s.", "Its runs, timed or not, include those on the perfect crystal, and the semilocal search for the defect's structures."]}}